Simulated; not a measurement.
{"formula": "Ca2ZnP2", "space_group": "Cmc2_1", "property": "Seebeck coefficient against doping and temperature", "of": {"carriers": "electrons"}, "method": {"name": "Boltzmann equation at a constant relaxation time, on HSE06's bands with spin–orbit coupling, as our own script fitted them to its levels and r²SCAN's", "program": "The DFT code and BoltzTraP2 26.3.1", "known_error": "In our only tests with gaps over 1 eV in r²SCAN, on three oxides and TiCoSb, whose gaps reach 2.2 eV, it fell short of all 14 measured coefficients, typically by a third."}, "notes": ["BoltzTraP2 interpolated the bands from 192 k-points that symmetry leaves distinct, and misses further points near the edges by about 1 meV.", "Each mass is that of one parabolic band with as many electrons and the same conductivity or Seebeck coefficient.", "The values without an axis are for grains of all orientations side by side.", "While one sign of carrier conducts, the coefficient depends on how the relaxation time changes with energy, and not on its length. The second set of values has scattering in proportion to the density of states, which in doped crystals missed measurements by more, nearly always falling short, and sometimes had the wrong sign.", "Doping only moves the Fermi level in the static crystal's bands, which is crude at 10²¹ per cm³. Phonon drag and polarons are left out, and whether the crystal can be so doped or so heated isn't calculated.", "The remaining notes are on the crystal's structure and ground state.", "The gap in r²SCAN is typically 20 to 30% too narrow, by our tests."], "caution": "Some of these results are doubtful; see the notes after them.", "values": {"net_doping_per_cm3": [1e+18, 1e+19, 1e+20, 1e+21], "seebeck_coefficient_microvolt_per_K": {"300 K": [-408, -218, -72, -40], "600 K": [-503, -308, -136, -68], "900 K": [-571, -374, -195, -91]}, "seebeck_coefficient_with_scattering_by_density_of_states_microvolt_per_K": {"300 K": [-356, -172, -43, -9], "600 K": [-446, -252, -81, 2], "900 K": [-497, -301, -116, -4]}, "seebeck_coefficient_by_axis_microvolt_per_K": {"a": {"300 K": [-408, -218, -73, -35], "600 K": [-503, -308, -136, -61], "900 K": [-568, -372, -192, -82]}, "b": {"300 K": [-408, -217, -68, -38], "600 K": [-498, -302, -127, -64], "900 K": [-560, -364, -184, -91]}, "c": {"300 K": [-409, -218, -72, -59], "600 K": [-506, -312, -145, -92], "900 K": [-589, -394, -221, -118]}}, "conductivity_over_relaxation_time_1e18_per_ohm_m_s": {"300 K": [0.079, 0.78, 7.4, 48], "600 K": [0.075, 0.74, 7.0, 46], "900 K": [0.068, 0.68, 6.4, 44]}, "conductivity_over_relaxation_time_by_axis_1e18_per_ohm_m_s": {"a": {"300 K": [0.18, 1.8, 17, 100], "600 K": [0.17, 1.7, 16, 99], "900 K": [0.15, 1.5, 14, 93]}, "b": {"300 K": [0.025, 0.25, 2.3, 12], "600 K": [0.023, 0.23, 2.1, 12], "900 K": [0.02, 0.2, 1.8, 11]}, "c": {"300 K": [0.032, 0.32, 3.0, 30], "600 K": [0.031, 0.31, 2.9, 29], "900 K": [0.03, 0.29, 2.9, 28]}}, "undoped_seebeck_coefficient_microvolt_per_K": {"900 K": -315}, "undoped_seebeck_coefficient_with_scattering_by_density_of_states_microvolt_per_K": {"900 K": -699}, "undoped_seebeck_coefficient_by_axis_microvolt_per_K": {"a": {"900 K": -536}, "b": {"900 K": 328}, "c": {"900 K": -108}}, "undoped_conductivity_over_relaxation_time_1e18_per_ohm_m_s": {"900 K": 0.00016}, "undoped_conductivity_over_relaxation_time_by_axis_1e18_per_ohm_m_s": {"a": {"900 K": 0.00031}, "b": {"900 K": 8.3e-05}, "c": {"900 K": 7.9e-05}}, "undoped_carriers_of_each_sign_per_cm3": {"900 K": 1500000000000000.0}, "fermi_level_above_the_conduction_band_bottom_eV": {"300 K": [-0.06, 0.01, 0.14, 0.43], "600 K": [-0.17, -0.05, 0.12, 0.42], "900 K": [-0.31, -0.13, 0.08, 0.4]}, "conductivity_mass_in_electron_masses": {"300 K": [0.36, 0.36, 0.38, 0.59], "600 K": [0.38, 0.38, 0.4, 0.61], "900 K": [0.41, 0.42, 0.44, 0.64]}, "seebeck_mass_in_electron_masses": {"300 K": [0.52, 0.52, 0.54, 1.3], "600 K": [0.54, 0.54, 0.57, 1.2], "900 K": [0.61, 0.61, 0.66, 1.1]}, "highest_power_factor_over_relaxation_time_1e10_W_per_m_K2_s": {"300 K": 8.2, "600 K": 22, "900 K": 37}, "doping_at_that_power_factor_per_cm3": {"300 K": 8e+20, "600 K": 9e+20, "900 K": 8e+20}, "seebeck_coefficient_at_that_power_factor_microvolt_per_K": {"300 K": -45, "600 K": -72, "900 K": -100}, "with_a_coefficient_of_at_least_100_microvolt_per_K": {"highest_power_factor_over_relaxation_time_1e10_W_per_m_K2_s": {"300 K": 4.4, "600 K": 14}, "doping_at_that_power_factor_per_cm3": {"300 K": 3e+19, "600 K": 2e+20}, "seebeck_coefficient_at_that_power_factor_microvolt_per_K": {"300 K": -130, "600 K": -101}}, "gap_of_these_bands_eV": 1.7}, "structure": {"cell": {"a": 4.064, "b": 15.467, "c": 6.993}, "sites": [["Ca", "4a", 0, 0.0326, 0], ["Ca", "4a", 0, 0.2041, 0.333], ["Zn", "4a", 0, 0.4054, 0.1513], ["P", "4a", 0, 0.1695, 0.7367], ["P", "4a", 0, 0.4379, 0.7944]], "relaxed_in": "r²SCAN", "starting_structure": "a calculated one, made by putting other elements into a structure from the Materials Project or the Crystallography Open Database and relaxing it with the learned potential PET-OMat"}, "ground_state": {"method": "r²SCAN", "program": "dft", "energy_above_hull_meV_per_atom": 0, "magnetic_order": "none"}, "notes_on_the_results": {"notes": ["The bands are r²SCAN's, corrected by a fit to HSE06's own levels at 42 k-points. Near the edges the fit misses a point that is left out of it by about 8 meV, on average.", "The bands have a gap of 1.70 eV, against a gap of 1.30 eV in r²SCAN with spin–orbit coupling.", "Within 0.3 eV of their bottom, the conduction bands have minima at the zone-boundary point k = (0, 1, 0) (one valley). Here k is in the reciprocal axes of the conventional cell. Valleys with a barrier of under 15 meV between them count as one.", "The undoped values hang on the gap, and the coefficient above all on the assumption that electrons and holes have the same relaxation time. At 900 K they hold only for a perfect crystal, since a real one's defects can outnumber so few carriers. At 900 K the coefficient can be tens of μV/K off, since the sums count no state over 18 kT from the Fermi level. At 300 and 600 K the gap is too wide for the sums to give them.", "The highest power factor is sought among the dopings of 10¹⁷ to 10²¹ per cm³ that give the coefficient the carriers' own sign, and leave the Fermi level within 0.5 eV of the gap. At 300 and 600 K its coefficient is under 100 μV/K in size, so the carriers' own conduction of heat would leave a poor thermoelectric."]}, "run_times": {"this_property": ["r²SCAN+SOC single point with band energies, 7 runs (10 atoms, 48 k-points): from 8 s (bands at 5 k-points) to 49 s (bands at 99 k-points) on 16 vCPUs (Intel Xeon), summing to 2.3 min.", "Gaussian-process model of a hybrid's correction to the bands, 3 runs: 1 to 2 s each on 4 vCPUs (Intel Xeon), summing to 5 s.", "HSE06+SOC single point with band energies, 2 runs (10 atoms, 36 k-points, light settings): 2.0 min (bands at 12 k-points) and 4.2 min (bands at 18 k-points) on 16 vCPUs (Intel Xeon).", "BoltzTraP2, band interpolation and Boltzmann transport (10 atoms, 18 bands, 192 irreducible k-points): 11 s on 4 vCPUs (AMD EPYC).", "BoltzTraP2, band interpolation and search for valleys (10 atoms, 18 bands, 192 irreducible k-points): 12 s on 4 vCPUs (Intel Xeon).", "Together these used 2.3 vCPU-hours."]}}